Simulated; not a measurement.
{"formula": "MgPd3O6", "space_group": "Cmmm", "property": "effective masses", "method": {"name": "r²SCAN without spin–orbit coupling or phonons, as the bare bands' conductivity masses, averaged over each edge's carriers at 300 K", "program": "Our DFT code and BoltzTraP2 26.3.1"}, "notes": ["A carrier's mass is the harmonic mean over directions.", "The distance to the next band is the least at one k-point, among the states within 0.1 eV of the edge.", "Coordinates of k are in the reciprocal axes of the conventional cell."], "caution": "Some of these results are doubtful; see the notes after them.", "structure": {"cell": {"a": 7.088, "b": 9.879, "c": 3.13}, "sites": [["Mg", "2a", 0, 0, 0], ["Pd", "2b", 0.5, 0, 0], ["Pd", "4f", 0.25, 0.25, 0.5], ["O", "4j", 0, 0.1496, 0.5], ["O", "8p", 0.2104, 0.3734, 0]], "relaxed_in": "r²SCAN", "starting_structure": "a calculated one from the Open Quantum Materials Database"}, "values": {"electron_mass_mₑ": 1.8, "electron_masses_by_direction_mₑ": {"along c": 1.5, "along a": 1.6, "along b": 2.5}, "electron_density_of_states_mass_mₑ": 2.8, "effective_density_of_conduction_states_at_300_K_per_cm3": 1.2e+20, "conduction_bottom_at": "near k = (0.01, 0.54, 0.5)", "distance_to_the_next_conduction_band_eV": 0.04, "hole_mass_mₑ": 1.5, "hole_masses_by_direction_mₑ": {"along c": 0.53, "along a": 8.4, "along b": 26}, "hole_density_of_states_mass_mₑ": 4.5, "effective_density_of_valence_states_at_300_K_per_cm3": 2.4e+20, "valence_top_at": "zone-boundary point k = (0, 1, 0.5)", "distance_to_the_next_valence_band_eV": 0.97}, "ground_state": {"method": "r²SCAN", "program": "our DFT code", "energy_above_hull_meV_per_atom": 0, "magnetic_order": "none"}, "repeats": [{"of": "a calculation of effective masses", "report": ["Carrier masses, on the structure that our DFT code relaxed, by BoltzTraP2 on VASP's bands in r²SCAN without spin–orbit coupling, whose gap is 0.50 eV. They are averaged over the carriers in all of a band edge's valleys at 300 K, with one relaxation time. Below, k is in the reciprocal axes of the conventional cell.", "Electrons, whose edge lies at a point near k = (0.01, 0.53, 0.5): 1.47 mₑ along c, 1.61 along a and 2.36 along b, with a harmonic mean of 1.74. Their density-of-states mass, with all bands and valleys, is 2.77 mₑ. At the edge's own wavevector, the next band lies 0.57 eV higher. Among the states within 0.1 eV of the edge, that vertical distance falls to about 0.04 eV.", "Holes, whose edge lies at the zone-boundary point k = (0, 1, 0.5): 0.53 mₑ along c, 8.33 along a and 25.6 along b, with a harmonic mean of 1.48. Their density-of-states mass, with all bands and valleys, is 4.32 mₑ. At the edge's own wavevector, the next band lies 1.51 eV lower. Among the states within 0.1 eV of the edge, that vertical distance falls to about 0.97 eV.", "Each run chooses its own uniform k-mesh, which here has 480 points, so part of any difference from another run may be the mesh's."], "run_times": {"this_calculation": ["BoltzTraP2, band interpolation and Boltzmann transport (10 atoms, 3 bands, 626 irreducible k-points): 30 s on 4 vCPUs (Intel Xeon)."]}}], "notes_on_the_results": {"notes": ["HSE06 puts the conduction bottom at zone-boundary point k = (0, 0, 0.5), so the electrons' masses may differ from these.", "HSE06 puts the valence top at zone-boundary point k = (0, 0, 0.5), so the holes' masses may differ from these.", "The gap of these bands, 0.50 eV, is well under HSE06's with spin–orbit coupling, 1.33, so their edges may be other states than the real ones, or have other shapes.", "The remaining notes are on the crystal's structure and ground state.", "In r²SCAN, a gap as narrow as this crystal's is often half the real one, or less."], "on_the_method": {"known_error": "These bands' gap is far from HSE06's, which our tests don't cover, and a light band's mass can then be off by a factor of two or more."}}, "run_times": {"this_property": ["Our DFT code, r²SCAN single point with band energies, 3 runs (10 atoms, 240 k-points): from 7 s (bands at 1 k-point) to 12 s (bands at 90 k-points) on 4 vCPUs (AMD EPYC), summing to 29 s.", "Our DFT code, r²SCAN single point with band energies, 4 runs (10 atoms, 240 k-points): from 8 s (bands at 268 k-points) to 9 s (bands at 320 k-points) on 16 vCPUs (AMD EPYC), summing to 33 s.", "BoltzTraP2, band interpolation and Boltzmann transport (10 atoms, 3 bands, 626 irreducible k-points): 26 s on 4 vCPUs (Intel Xeon).", "Together these used 12 vCPU-minutes."]}}